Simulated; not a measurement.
{"formula": "Sr3Ga9Al2", "space_group": "Immm", "property": "relaxed structure and formation energy", "method": {"name": "r²SCAN", "program": "dft", "known_error": "On alloys and other crystals with few anions or none in our tests, it missed measured formation enthalpies by 0.05 eV per atom and volumes by 1.5% on average. Its competing phases and elements may have used any of our builds. Put on one zero, their energies agreed within 0.13 meV per atom in nine of ten, but about one magnetic run in fifty ended in another state."}, "notes": ["A learned potential took the relaxation's first steps, and DFT finished it. No distortion of lower symmetry was looked for, except any that an order of spins or orbitals brings, so the crystal may be unstable against one.", "The hull is built from a list of measured and predicted phases of these elements, in the same method. Most of those were relaxed by a learned potential and then loosely by DFT, which in a few left the potential's cell as it was.", "The states at the Fermi level are averaged over about 0.1 eV.", "A label such as Sr1 counts that element's sites, in the structure's order.", "The formation energy is relative to fcc Sr (ferromagnetic in r²SCAN, unlike the real metal; the moments lower that metal by about 8 meV per Sr atom), α-Ga and fcc Al.", "Our list of phases has no other structure of this formula, so none was compared."], "structure": {"cell": {"a": 4.368, "b": 10.231, "c": 13.174}, "sites": [["Sr", "2a", 0, 0, 0], ["Sr", "4i", 0, 0, 0.3143], ["Ga", "2d", 0.5, 0, 0.5], ["Ga", "8l", 0, 0.2725, 0.1452], ["Ga", "8l", 0, 0.3707, 0.3373], ["Al", "4h", 0, 0.217, 0.5]], "relaxed_in": "r²SCAN", "before_relaxation": {"source": "a calculated one from the Alexandria database", "space_group": "Immm", "cell": {"a": 4.408, "b": 10.39, "c": 13.283}, "sites": [["Sr", "2a", 0, 0, 0], ["Sr", "4i", 0, 0, 0.3149], ["Ga", "2d", 0.5, 0, 0.5], ["Ga", "8l", 0, 0.2738, 0.1444], ["Ga", "8l", 0, 0.3712, 0.3367], ["Al", "4h", 0, 0.2182, 0.5]]}}, "values": {"formation_energy_eV_per_atom": -0.376, "energy_above_hull_meV_per_atom": 100, "cohesive_energy_eV_per_atom": 3.1, "band_gap_eV": 0.0, "states_at_fermi_level_per_eV_per_atom": 0.35, "unenhanced_sommerfeld_coefficient_mJ_per_K2_per_mol_of_atoms": 0.82, "density_g_per_cm3": 5.33, "volume_Å3_per_atom": 21.03, "magnetic_order": "none", "dimensions_of_bonding": 3, "is_polar": false, "nearest_neighbours_Å": {"Ga–Ga": 2.64, "Ga–Al": 2.66, "Sr–Ga": 3.24}, "neighbours": {"Sr1": "12 Ga (8 at 3.33 and 4 at 3.38 Å) and 4 Al at 3.63 Å", "Sr2": "12 Ga (8 at 3.24, 2 at 3.28 and 2 at 3.57 Å) and 2 Al at 3.30 Å", "Ga1": "4 Ga at 3.01 Å, 4 Al at 3.11 Å and 4 Sr at 3.28 Å [cuboctahedron]", "Ga2": "4 Ga (2 at 2.64, 1 at 2.72 and 1 at 3.01 Å), 2 Al at 2.91 Å and 4 Sr (2 at 3.24, 1 at 3.38 and 1 at 3.57 Å) [2 more Ga at 3.55 Å]", "Ga3": "4 Ga (2 at 2.64, 1 at 2.65 and 1 at 2.72 Å), 1 Al at 2.66 Å and 4 Sr (2 at 3.24 and 2 at 3.33 Å)", "Al": "8 Ga (2 at 2.66, 4 at 2.91 and 2 at 3.11 Å) and 4 Sr (2 at 3.30 and 2 at 3.63 Å)"}, "lowest_mixture_of_other_formulas": [{"formula": "SrGa4", "space_group": "I4/mmm", "share_of_atoms": 0.536, "formation_energy_eV_per_atom": -0.479, "structure_is_from": "the Materials Project"}, {"formula": "SrGa2Al2", "space_group": "I4/mmm", "share_of_atoms": 0.357, "formation_energy_eV_per_atom": -0.433, "structure_is_from": "the Materials Project"}, {"formula": "SrGa2", "space_group": "P6/mmm", "share_of_atoms": 0.107, "formation_energy_eV_per_atom": -0.602, "structure_is_from": "the Materials Project"}], "energy_above_that_mixture_meV_per_atom": 100}, "notes_on_the_results": {"notes": ["No moments survive from a start with parallel spins."]}, "run_times": {"relaxation_and_ground_state": ["The learned potential PET-MAD, first guess at the structure, which DFT may not use (14 atoms): 11 s on 4 vCPUs (AMD EPYC).", "r²SCAN single point, 2 runs (14 atoms): 11 s (135 k-points, light settings) and 16 s (40 k-points, spin-polarised) on 4 vCPUs.", "r²SCAN single point, 2 runs (14 atoms): 8 s (135 k-points, spin-polarised, light settings) and 9 s (288 k-points) on 16 vCPUs (AMD EPYC).", "r²SCAN relaxation (14 atoms, 135 k-points, 5 steps): 11 s on 16 vCPUs (AMD EPYC).", "r²SCAN single point with band energies (14 atoms, 160 k-points, bands at 148 k-points): 14 s on 16 vCPUs (AMD EPYC).", "Together these used 14 vCPU-minutes."]}}